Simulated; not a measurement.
{"formula": "La2CuTi3O10", "space_group": "I-4m2", "property": "orbital make-up of the electronic states", "method": {"name": "r²SCAN+U (U = 3 eV on Cu and 1.4 eV on Ti), with Löwdin's projections of the states", "program": "our DFT code", "known_error": "In our tests on eleven compounds of Cr to Ni, VASP's U, which acts on other orbitals than our DFT code's, gave the d states 1 to 9 points more of the valence edge, in one made the lowest empty state another band's, and moved the d states' centre up by up to 0.4 eV and the anion's p down by up to 0.6 in the five where those were compared, while another choice of orbitals often changes a share by 10 to 60% of itself."}, "notes": ["Our DFT code projects the states on free atoms' orbitals, made orthogonal by Löwdin's method, and our own script averages over energy, so counts and shares are approximate.", "A shell's centre is the mean energy of the middle 80% of its filled states, over all its element's atoms, and its marks are the means around their 10% and 90% points. Its count includes its share of the bonds, so a formally empty shell has one too.", "What a shell has below the lowest energy that is counted, as in the 2s bands of N, O and F, is left out, so its count can be short.", "Energies are from the valence-band top, and states are counted down to −12 eV. A shell may have gaps between its marks, so its centre is a mean and needn't be a level. Weight in a distant band can pull a mark far out, and the centre too.", "The U lowers the filled states of the shell that it acts on and raises the empty ones, so these figures depend on its size.", "The shares of the highest filled and the lowest empty state are means over any states that are degenerate with them. Those within 0.3 eV can differ, since a flatter band nearby can outweigh that state.", "The rest of the states lies in shells that aren't named, such as most elements' outer s, or in no orbital, as between the atoms. Most metals' empty p shells aren't projected on, so their neighbours' counts and shares take in part of that weight.", "The d shell of La is wide enough to take in part of the neighbours' states, so its weight in the filled states can be too high.", "The f shell of La is empty in the free atom, so its count is mixed in from other states, and its weight in the filled states depends much on the projection.", "The remaining notes are on the crystal's structure and ground state.", "In our tests on ten oxides and oxychlorides of divalent Cu, the gap in r²SCAN with a U missed measured ones by 0.4 eV on average, and was from 1.0 too narrow to 0.4 too wide.", "r²SCAN+U can choose the wrong magnetic order, or give one to a crystal that really has none."], "caution": "The crystal's structure or ground state is in some doubt; see the notes after the results.", "values": {"filled_shells": {"La 5d": {"electrons_per_atom": 1.1, "centre_eV": -2.72, "lower_mark_eV": -4.2, "upper_mark_eV": -0.9}, "La 4f": {"electrons_per_atom": 0.2, "centre_eV": -1.66, "lower_mark_eV": -3.6, "upper_mark_eV": -0.4}, "Cu 3d": {"electrons_per_atom": 9.2, "centre_eV": -3.22, "lower_mark_eV": -4.9, "upper_mark_eV": -1.1}, "Ti 3d": {"electrons_per_atom": 1.9, "centre_eV": -3.14, "lower_mark_eV": -4.4, "upper_mark_eV": -1.2}, "O 2p": {"electrons_per_atom": 4.9, "centre_eV": -2.19, "lower_mark_eV": -4.2, "upper_mark_eV": -0.5}}, "shares_within_0.3_eV_of_the_valence_band_top_percent": {"O 2p": 88, "Cu 3d": 6, "Ti 3d": 2, "La 5d": 1, "La 4f": 1, "the rest": 2}, "shares_within_0.3_eV_of_the_conduction_band_bottom_percent": {"Cu 3d": 63, "O 2p": 21, "Ti 3d": 11, "La 5d": 1, "the rest": 4}, "shares_of_the_highest_filled_state_percent": {"O 2p": 94, "La 4f": 2, "Ti 3d": 1, "La 5d": 1, "Cu 3d": 1, "the rest": 1}, "shares_of_the_lowest_empty_state_percent": {"Cu 3d": 67, "O 2p": 19, "Ti 3d": 7, "La 5d": 1, "the rest": 6}}, "structure": {"cell": {"a": 3.836, "c": 26.202}, "sites": [["La", "4e", 0, 0, 0.4175], ["Cu", "2c", 0, 0.5, 0.25], ["Ti", "2a", 0, 0, 0], ["Ti", "4e", 0, 0, 0.1613], ["O", "4e", 0, 0, 0.0739], ["O", "4e", 0, 0, 0.2296], ["O", "4f", 0, 0.5, 0.0008], ["O", "4f", 0, 0.5, 0.147], ["O", "4f", 0, 0.5, 0.6434]], "relaxed_in": "r²SCAN+U (U = 3 eV on Cu and 1.4 eV on Ti)", "starting_structure": "a calculated one from the Materials Project"}, "ground_state": {"method": "r²SCAN+U", "program": "our DFT code", "energy_above_hull_meV_per_atom": 56, "magnetic_order": "antiferromagnetic"}, "notes_on_the_results": {"notes": ["The remaining notes are on the crystal's structure and ground state.", "The electrons with a U may settle in several states, and this is the lowest that a search found in this cell."]}, "run_times": {"this_property": ["Our DFT code, r²SCAN+U single point with density of states (32 atoms, 5×5×5 k-mesh, 1,210-point k-mesh for the density of states, spin-polarised): 4.2 min on 16 vCPUs (AMD EPYC)."]}}